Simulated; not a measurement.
{"formula": "Cu7Au3Al4", "space_group": "C2/m", "property": "orbital make-up of the electronic states", "method": {"name": "r²SCAN, with Löwdin's projections of the states", "program": "our DFT code", "known_error": "In our tests on 61 crystals, our DFT code and VASP agreed within 0.05 eV on a centre and 1 point on a share nine times in ten, but another choice of orbitals often changes a share by 10 to 60% of itself, and typically moves a centre by 0.1 eV, or by 0.3 for an early metal's d and 0.7 for a metal's p."}, "notes": ["Our DFT code projects the states on free atoms' orbitals, made orthogonal by Löwdin's method, and our own script averages over energy, so counts and shares are approximate.", "A shell's centre is the mean energy of the middle 80% of its filled states, over all its element's atoms, and its marks are the means around their 10% and 90% points. Its count includes its share of the bonds, so a formally empty shell has one too.", "Energies are from the Fermi level, and states are counted down to −12 eV, or −17 for Al 3p. A shell may have gaps between its marks, so its centre is a mean and needn't be a level. Weight in a distant band can pull a mark far out, and the centre too.", "Densities of states are of both spins, and are converged to about 5%, except beside narrow peaks and in dips. Those at the Fermi level are averaged over about 0.1 eV, so beside a steep edge they take in its tail.", "The rest of the states lies in shells that aren't named, such as most elements' outer s, or in no orbital, as between the atoms. Most metals' empty p shells aren't projected on, so their neighbours' counts and shares take in part of that weight.", "These states are calculated without spin–orbit coupling, which would split Au 5d."], "values": {"filled_shells": {"Cu 3d": {"electrons_per_atom": 9.8, "centre_eV": -3.32, "lower_mark_eV": -4.8, "upper_mark_eV": -2.2}, "Au 5d": {"electrons_per_atom": 9.6, "centre_eV": -5.46, "lower_mark_eV": -7.0, "upper_mark_eV": -3.1}, "Al 3p": {"electrons_per_atom": 2.6, "centre_eV": -4.11, "lower_mark_eV": -8.0, "upper_mark_eV": -0.6}}, "states_at_the_fermi_level_per_eV_per_atom": 0.28, "mean_states_per_eV_per_atom_in_ranges_from_the_fermi_level": {"−1.5 to 0 eV": 0.35, "−0.3 to 0 eV": 0.31, "0 to 0.3 eV": 0.27, "0 to 1.5 eV": 0.21}, "shares_at_the_fermi_level_percent": {"Al 3p": 41, "Cu 3d": 18, "Au 5d": 7, "the rest": 34}, "states_at_the_fermi_level_per_eV_per_atom_of_its_element": {"Cu 3d": 0.099, "Au 5d": 0.097, "Al 3p": 0.41}}, "structure": {"cell": {"a": 12.128, "b": 4.02, "c": 9.92, "beta": 126.87}, "sites": [["Cu", "2a", 0, 0, 0], ["Cu", "4i", 0.1837, 0, 0.926], ["Cu", "4i", 0.3402, 0, 0.5077], ["Cu", "4i", 0.4416, 0, 0.085], ["Au", "2c", 0, 0, 0.5], ["Au", "4i", 0.2906, 0, 0.7406], ["Al", "4i", 0.0726, 0, 0.2916], ["Al", "4i", 0.3637, 0, 0.265]], "relaxed_in": "r²SCAN", "starting_structure": "a calculated one from the Alexandria database"}, "ground_state": {"method": "r²SCAN", "program": "our DFT code", "energy_above_hull_meV_per_atom": 73, "magnetic_order": "none"}, "notes_on_the_results": {"notes": ["Within 1.5 eV of the Fermi level the density of states, per eV and atom and averaged over about 0.1 eV, is highest (0.41) at the lower end of that range. Within 1.5 eV of the Fermi level it is lowest (0.16) at the upper end of that range."]}, "run_times": {"this_property": ["Our DFT code, r²SCAN single point with density of states (14 atoms, 10×10×10 k-mesh, 18×18×18 k-mesh for the density of states): 3.1 min on 16 vCPUs (AMD EPYC)."]}}